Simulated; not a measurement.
{"subject": "Segregation of Ni in place of Si to the Σ3 (111)[1-10] symmetric tilt boundary of NiSi2 (fluorite)", "series": ["Guests in place of Si at the Σ3 (111)[1-10] symmetric tilt boundary of NiSi2 (fluorite), in which the guest changes", "Ni in place of Si at the grain boundaries of NiSi2 (fluorite), in which the boundary changes"], "method": "Plane-wave PAW r²SCAN, at a cutoff of 480 eV, with no spin–orbit coupling, zero-point energy or entropy. The periodic cell has 210 sites and one guest for every 0.88 nm² of the boundary, 10.1 Å from its images. Its size is fixed, and its second boundary, whose atoms are held, is 16.4 Å away. The learned potential PET-MAD proposed forms at the boundary from 24 starts. r²SCAN relaxed 2 of those forms, mostly the likeliest to be lowest. The perfect crystal, in a cell of 96 sites, was searched likewise. A guest beside a vacancy wasn't tried, and a large one may lie lower there. Relaxations ran to 0.015 eV/Å, looser than the program's default, on 4 k-points with a Gaussian smearing of 0.25 eV. Each energy is a single point on 21 k-points, at a smearing of 0.15 eV, with a search for lower electronic states, extrapolated to no smearing. In those the program solves a few k-points and interpolates to the rest, which isn't its default, and the search's trials take a coarser mesh. The other cells' meshes are about as dense. The other methods are such single points on r²SCAN's lowest structures, scaled to their own volume of NiSi2: PBEsol (360 eV, lengths × 1.0007) and RPBE (360 eV, lengths × 1.0174). Neighbours are an element's atoms up to 1.25 times as far as its nearest. A segregation energy is a form's energy less that of the guest's lowest form in the perfect crystal, so a negative one means that the boundary binds it. Whether the guest would dissolve or precipitate isn't tested.", "known_errors": "In our tests on 6 cases in conducting compounds, twice the area moved the lowest segregation energy by 0.03 eV on average (3% of the mean size, and at most 0.05 eV), and the change in the work of separation by 0.02 eV on average (2% of the mean size, and at most 0.03 eV). Harder searches on other potentials found a form over 0.05 eV lower, in the bulk or at the boundary, in 1 of 20 random cases, and on the faces in 1 of 20. The wider cells were of NiAl, RuAl and TiN, the searches were in those, ZrN and TaN, and neither had a silicide or an antisite. ", "lab_check": "Too few measurements could be compared to pass or fail our segregation energies in conducting compounds. Against the only one, a loosely measured free energy in NiAl, r²SCAN bound the guest too strongly, by 438% of the measured size.", "clean_boundary": {"method": "r²SCAN", "crystal": "fluorite", "sigma": 3, "disorientation_deg": 60.0, "energy_J_m2": 0.639, "excess_volume_A": 0.82, "work_of_separation_J_m2": 1.59, "roomiest_hole_radius_A": 2.51, "roomiest_hole_radius_in_the_bulk_A": 2.33, "repeat_in_coincidence_cells": 1, "found_by": "A search of 7,980 trials on interatomic potentials, ranked by the learned PET-MAD, varied the grains' slide, the boundary's number of atoms and its repeat, at the crystal's composition. r²SCAN relaxed the lowest candidates, and this is the lowest of those that ended soundly, or the simplest that ties with it."}, "in_the_perfect_crystal": [{"form": "in place of Si", "r²SCAN": {"site_without_the_guest": {"neighbours": "4 Ni at a mean 2.33 Å and 6 Si at a mean 2.69 Å", "Voronoi_volume_A3": 14.0}, "guest_to_neighbours_A": {"Ni": [2.49, 2.49, 2.5, 2.5], "Si": [2.53, 2.54, 2.54, 2.54, 2.54, 2.54]}, "guest_Voronoi_volume_A3": 13.4, "largest_move_of_the_host_A": 0.16, "guest_Bader_charge_e": -0.08}}], "at_the_boundary": [{"form": "in place of Si, 2.7 Å from the plane (the tightest site)", "such_places_per_nm2": 15.92, "r²SCAN": {"site_without_the_guest": {"neighbours": "4 Ni at a mean 2.32 Å and 6 Si at a mean 2.70 Å", "Voronoi_volume_A3": 13.9}, "guest_to_neighbours_A": {"Ni": [2.41, 2.41, 2.41, 2.58], "Si": [2.45, 2.45, 2.45, 2.65, 2.66, 2.67]}, "guest_Voronoi_volume_A3": 13.3, "largest_move_of_the_host_A": 0.17, "guest_Bader_charge_e": -0.05, "segregation_energy_eV": 1.56}}, {"form": "in place of Si, 1.2 Å from the plane (the roomiest site)", "such_places_per_nm2": 15.92, "r²SCAN": {"site_without_the_guest": {"neighbours": "3 Ni at a mean 2.37 Å and 4 Si at a mean 2.58 Å", "Voronoi_volume_A3": 17.7}, "guest_to_neighbours_A": {"Si": [2.25, 2.57, 2.58, 2.58], "Ni": [2.4, 2.4, 2.4]}, "guest_Voronoi_volume_A3": 16.6, "largest_move_of_the_host_A": 0.13, "guest_Bader_charge_e": -0.12, "segregation_energy_eV": 2.26}}], "lowest_form": {"segregation_energy_eV": {"r²SCAN": 1.56, "PBEsol": 1.29, "RPBE": 1.01}, "agreement": "The methods agree on the sign. In r²SCAN, PBEsol and RPBE the guest prefers the bulk. They span 0.55 eV, or 35% of the largest."}, "cohesion": {"method": "The cell is parted at the weakest cut that was found for the clean boundary (others may be as weak) by 13 Å of vacuum, with a dipole correction, and relaxed. The change in the work of separation is the guest's energy on the faces less that in its lowest form at the boundary (Rice and Wang's measure), so a positive one strengthens it and a negative one embrittles it. This is ideal brittle parting, with no plasticity, and it matters only as far as the guest gathers there. r²SCAN relaxed 2 of the potential's forms on the faces.", "lab_check": "Too few measurements could be compared to pass or fail our changes to cohesion in conducting compounds. r²SCAN had the right sign for 0 of 2 guests that mechanical tests find to strengthen NiAl's boundaries, or for 2 of 2 with the guest left where the cut finds it. No other compound was checked.", "with_the_guest_in_its_lowest_form_on_or_just_under_either_face": {"form": "in place of Si, 3.0 Å beneath the outermost plane of a face that ends in Si", "r²SCAN": {"site_without_the_guest": {"neighbours": "4 Ni at a mean 2.32 Å and 6 Si at a mean 2.71 Å", "Voronoi_volume_A3": 14.0}, "guest_to_neighbours_A": {"Si": [2.47, 2.47, 2.47, 2.6, 2.61, 2.61], "Ni": [2.49, 2.49, 2.49, 2.56]}, "guest_Voronoi_volume_A3": 13.4, "largest_move_of_the_host_A": 0.21, "guest_Bader_charge_e": -0.08, "change_in_work_function_eV": 0.08, "segregation_energy_eV": 0.25}, "change_in_work_of_separation_eV_per_guest": {"r²SCAN": -1.31, "PBEsol": -1.13, "RPBE": -0.93}, "at_this_coverage": {"r²SCAN": {"J_m2": -0.24, "percent_of_the_clean_work": -15.0}}, "agreement": "The methods agree on the sign. In r²SCAN, PBEsol and RPBE it lowers the work of separation of the boundary. They span 0.38 eV, or 29% of the largest."}, "with_the_guest_left_where_that_cut_finds_it": "That cut misses the guest, which stays 1.5 Å under a face."}, "structure": {"about": "The lowest form at the boundary, relaxed in r²SCAN, in Å, from the guest outwards. The boundary is normal to z.", "cell": [[9.521, -3.298, 0.0], [7.617, 6.597, 0.0], [0.0, 0.0, 32.734]], "atoms": "Ni 0.00 0.00 0.00; Ni 0.00 2.34 0.59; Ni 2.03 -1.17 0.58; Ni -2.03 -1.17 0.59; Si 0.00 -2.08 1.30; Si -1.80 1.04 1.30; Si 1.81 1.04 1.30; Ni 0.01 0.00 -2.58; Si -1.81 -1.05 -1.62; Si 0.01 2.11 -1.62; Si 1.83 -1.05 -1.63; Si -3.83 0.00 -0.04; Si 1.92 3.31 -0.05; Si 1.91 -3.32 -0.04; Si -1.90 3.35 -0.02; Si -1.95 -3.33 -0.02; Si 3.86 -0.03 -0.03; Si -1.90 1.11 -3.23; Si 0.00 -2.20 -3.23; Si 1.91 1.10 -3.23; Si -1.90 1.10 3.71; Si 1.91 1.10 3.71; Si 0.00 -2.20 3.71; Ni -3.75 2.19 0.53; Ni 3.78 2.15 0.53; Ni -0.02 -4.35 0.54; Ni -1.89 -3.28 -2.46; Ni -3.78 0.00 -2.48; Ni -1.89 3.29 -2.46; Ni 1.90 -3.28 -2.48; Ni 1.90 3.28 -2.48; Ni 3.80 0.00 -2.46; Si 0.00 4.47 1.39; Si 3.88 -2.23 1.39; Si -3.87 -2.24 1.40; Si 0.01 -4.39 -1.69; Si -3.80 2.20 -1.70; Si 3.81 2.20 -1.70; Si 0.01 0.00 -4.83; Ni 0.01 2.19 4.61; Ni -1.90 -1.10 4.61; Ni 1.91 -1.11 4.61; Si 0.00 -0.01 5.19; Si -3.80 -2.19 -3.19; Si 0.00 4.39 -3.19; Si 3.81 -2.19 -3.19; Si 0.01 4.40 3.77; Si -3.81 -2.21 3.77; Si 3.82 -2.21 3.77; Ni -5.71 -1.10 0.52; Si 5.71 1.10 1.39; Ni -1.90 1.11 -5.58; Ni 0.00 -2.20 -5.58; Ni 1.92 1.10 -5.59; Si -5.71 -1.10 -1.71; Si -1.89 -3.29 -4.78; Si -1.89 3.30 -4.78; Si -3.79 0.00 -4.78; Si 3.81 0.00 -4.78; Si 1.91 -3.29 -4.79; Si 1.91 3.29 -4.79; Ni -3.79 2.19 4.63; Ni 3.81 2.19 4.63; Ni 0.00 -4.40 4.63; Si -1.89 3.29 5.21; Si -3.80 -0.01 5.21; Si 1.91 3.28 5.21; Si -1.90 -3.30 5.21; Si 3.81 -0.01 5.21; Si 1.90 -3.30 5.21; Si 5.72 1.10 -3.19; Si -1.91 -1.10 -6.34; Si 0.01 2.21 -6.34; Si 1.91 -1.10 -6.34; Si 5.72 1.09 3.77; Ni -3.80 -2.20 -5.55; Ni 0.01 4.40 -5.55; Ni 3.82 -2.20 -5.55; Si -1.89 -1.10 6.85; Si 0.01 2.20 6.85; Si 1.91 -1.10 6.85; Ni -5.71 -1.11 4.65; Ni 0.01 0.00 7.66; Si -3.81 2.21 -6.33; Si 0.01 -4.40 -6.34; Si 3.82 2.20 -6.34; Ni 5.72 1.10 -5.54; Si -3.80 2.20 6.87; Si 0.01 -4.39 6.87; Si 3.81 2.20 6.87; Si 0.01 -2.20 -7.93; Si -1.90 1.11 -7.93; Si 1.92 1.11 -7.93; Ni -1.90 -3.30 7.66; Ni -1.89 3.30 7.66; Ni -3.80 0.00 7.67; Ni 3.82 0.00 7.66; Ni 1.91 3.30 7.67; Ni 1.91 -3.29 7.67; Si -5.71 -1.10 -6.33; Si -1.89 1.10 8.39; Si 0.01 -2.20 8.39; Si 1.91 1.10 8.39; Ni -1.90 -1.09 -8.64; Ni 1.91 -1.10 -8.65; Ni 0.01 2.21 -8.65; Si -5.70 -1.10 6.88; Si -3.80 -2.19 -7.91; Si 3.82 -2.19 -7.91; Si 0.01 4.40 -7.91; Si 0.01 0.00 -9.45; Si -3.80 -2.20 8.39; Si 0.01 4.40 8.39; Si 3.82 -2.20 8.39; Ni 0.01 -4.40 -8.64; Ni -3.81 2.21 -8.64; Ni 3.82 2.21 -8.65; Si 5.72 1.11 -7.91; Si 0.01 0.00 9.97; Si -3.80 0.01 -9.45; Si -1.89 -3.29 -9.45; Si 1.91 -3.30 -9.45; Si -1.90 3.30 -9.45; Si 1.91 3.30 -9.45; Si 3.81 0.01 -9.45; Si 5.72 1.10 8.39; Ni -5.71 -1.09 -8.64; Si -1.90 -3.29 9.98; Si -1.89 3.30 9.98; Si -3.80 0.00 9.98; Si 3.82 0.00 9.98; Si 1.91 -3.29 9.98; Si 1.91 3.30 9.98; Ni -1.90 1.10 10.75; Ni 0.01 -2.19 10.75; Ni 1.91 1.10 10.75; Si -1.90 -1.09 -11.10; Si 1.91 -1.09 -11.11; Si 0.01 2.21 -11.11; Ni -3.80 -2.20 10.75; Ni 0.01 4.40 10.75; Ni 3.82 -2.20 10.75; Ni 0.01 0.01 -11.68; Si -1.90 -1.10 11.52; Si 0.01 2.20 11.52; Si 1.91 -1.10 11.52; Si 0.01 -4.39 -11.10; Si -3.80 2.21 -11.10; Si 3.82 2.21 -11.10; Ni 5.72 1.10 10.74; Ni -3.80 0.01 -11.68; Ni 1.91 -3.29 -11.68; Ni -1.90 -3.29 -11.69; Ni 1.91 3.31 -11.68; Ni -1.90 3.31 -11.69; Ni 3.82 0.01 -11.69; Si -3.80 2.20 11.52; Si 0.00 -4.39 11.52; Si 3.81 2.20 11.52; Si -5.71 -1.09 -11.10; Si 0.01 -2.19 -12.57; Si -1.90 1.11 -12.57; Si 1.91 1.11 -12.57; Si -5.71 -1.10 11.52; Si 0.00 -2.19 13.10; Si -1.90 1.10 13.10; Si 1.91 1.10 13.10; Si -3.80 -2.19 -12.57; Si 3.82 -2.19 -12.57; Si 0.01 4.41 -12.57; Si -3.80 -2.19 13.10; Si 3.81 -2.19 13.10; Si 0.00 4.40 13.10; Si 5.72 1.11 -12.57; Ni -1.90 -1.09 13.83; Ni 1.91 -1.10 13.83; Ni 0.01 2.20 13.83; Si 5.72 1.10 13.10; Ni 0.00 -4.39 13.83; Ni -3.80 2.20 13.83; Ni 3.81 2.20 13.83; Si 0.00 0.00 14.64; Ni -5.71 -1.09 13.83; Si -1.90 -3.29 14.64; Si -3.80 0.01 14.64; Si 1.91 -3.29 14.64; Si -1.90 3.30 14.64; Si 3.81 0.00 14.64; Si 1.91 3.30 14.64; Si 0.01 -2.19 -14.97; Si -1.90 1.11 -14.97; Si 1.91 1.11 -14.97; Si -3.80 -2.19 -14.97; Si 3.82 -2.19 -14.97; Si 0.01 4.41 -14.97; Ni 0.01 0.01 -15.86; Si 5.72 1.11 -14.97; Ni -1.90 -3.29 -15.86; Ni -3.80 0.01 -15.86; Ni 1.91 -3.29 -15.86; Ni -1.90 3.31 -15.86; Ni 3.82 0.01 -15.86; Ni 1.91 3.31 -15.86; Si -1.90 -1.09 16.29; Si 1.91 -1.09 16.29; Si 0.01 2.21 16.29; Si 0.01 -4.39 16.29; Si -3.80 2.21 16.29; Si 3.82 2.21 16.29; Si -5.71 -1.09 16.29"}, "run_times": ["relaxations with the learned potential PET-MAD, which propose the guest's sites, 3 runs (96 to 210 atoms): 39 to 140 s each on 16 vCPUs (AMD EPYC).", "r²SCAN relaxation, 2 runs (96 atoms): 52 to 118 s each on 8 vCPUs (AMD EPYC).", "r²SCAN single point, with a search for lower electronic states, in the DFT code (96 atoms): 416 s on 8 vCPUs (AMD EPYC).", "r²SCAN single point, with a search for lower electronic states, in the DFT code, 7 runs (96 to 210 atoms): 21 to 86 s each on one H200.", "PBEsol stresses of the perfect crystal, for its lattice, in the DFT code (3 atoms): 6 s on 16 vCPUs (AMD EPYC).", "PBEsol single point, with a search for lower electronic states, in the DFT code, 2 runs (96 atoms): 155 to 210 s each on 8 vCPUs (AMD EPYC).", "RPBE stresses of the perfect crystal, for its lattice, in the DFT code (3 atoms): 6 s on 16 vCPUs (AMD EPYC).", "RPBE single point, with a search for lower electronic states, in the DFT code, 2 runs (96 atoms): 207 to 210 s each on 8 vCPUs (AMD EPYC).", "r²SCAN relaxation, 6 runs (210 atoms): 12 to 22 s each on one H200.", "r²SCAN relaxation, 2 runs (210 atoms): 478 to 486 s each on 16 vCPUs (AMD EPYC).", "r²SCAN single point, with a search for lower electronic states, in the DFT code, in which at least one calculation stopped for want of memory (210 atoms): 977 s on 16 vCPUs (AMD EPYC).", "PBEsol single point, with a search for lower electronic states, in the DFT code, 4 runs (210 atoms): 24 to 30 s each on one H200.", "RPBE single point, with a search for lower electronic states, in the DFT code, 5 runs (210 atoms): 25 to 42 s each on one H200.", "PBEsol single point, with a search for lower electronic states, in the DFT code (210 atoms): 31 s on one H100."]}